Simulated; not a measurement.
{"formula": "BaSnO3", "space_group": "Pm-3m", "property": "band gap", "method": {"name": "HSE06, without phonons or spin–orbit coupling, but for the values that name the coupling", "program": "dft", "known_error": "In our tests on 31 oxides and halides of Zn, Cd, Ga, In, Ge, Sn or Sb, HSE06's gap was nearly always narrower than the measured one, by 0.55 eV on average."}, "notes": ["The change that spin–orbit coupling makes to the gap is from HSE06 made self-consistent with it."], "values": {"band_gap_eV": 2.51, "gap_type": "indirect", "valence_top_at": "R", "conduction_bottom_at": "Γ", "least_direct_gap_eV": 2.95, "least_direct_gap_at": "Γ", "band_gap_with_spin_orbit_eV": 2.51, "least_direct_gap_with_spin_orbit_eV": 2.9}, "measured": ["The measured band gap is 3.17 eV, an indirect gap, at 5 K, by optical absorption, on a single crystal, taken here to be of the form with space group Pm-3m (Galazka et al., Journal of Physics: Condensed Matter, 2017).", "The measured least direct gap is 3.57 eV, an onset not corrected for exciton binding, at 300 K, by electron energy-loss spectroscopy, on a single crystal (Aggoune et al., arXiv:2105.07817, 2021).", "A measured gap includes the effects of vibrations and of spin–orbit coupling, which usually narrow it, and an optical one is lower again by the exciton's binding. Where the gap is indirect, a value that isn't said to be direct or indirect may be the lowest direct gap.", "Measured: band gap 3.1 eV (perovskite).", "Measured: band gap 3.0 eV (perovskite, approximate).", "Measured: smallest direct gap 3.5 eV (cubic perovskite, approximate).", "Measured: smallest direct gap 3.57 eV (cubic perovskite, single crystal, 300 K, STEM-EELS)."], "structure": {"cell": {"a": 4.131}, "sites": [["Ba", "1a", 0, 0, 0], ["Sn", "1b", 0.5, 0.5, 0.5], ["O", "3c", 0, 0.5, 0.5]], "relaxed_in": "r²SCAN", "starting_structure": "a calculated one from the Open Quantum Materials Database"}, "ground_state": {"method": "r²SCAN", "program": "dft", "energy_above_hull_meV_per_atom": 0, "band_gap_eV": 1.57, "band_gap_with_spin_orbit_eV": 1.57, "magnetic_order": "none"}, "notes_on_the_results": {"notes": ["The remaining notes are on the crystal's structure and ground state.", "The crystal's relaxation began in space group Imma with 10 atoms in the primitive cell, and ended within 0.03 Å of the higher symmetry of space group Pm-3m."]}, "run_times": {"this_property": ["HSE06 single point, 2 runs (5 atoms): 4 s (128 k-points) and 4 s (54 k-points) on 16 vCPUs (AMD EPYC).", "HSE06+SOC single point (5 atoms, 54 k-points): 12 s on 16 vCPUs (AMD EPYC).", "Together these used 5.3 vCPU-minutes."]}}